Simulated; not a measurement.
{"formula": "SrIr2Sb2", "space_group": "C2/m", "property": "Mössbauer parameters", "of": {"nucleus": "193Ir"}, "method": {"name": "r²SCAN", "program": "dft", "known_error": "These runs use's own PAW data, which differ from the ground state's."}, "notes": ["Spin–orbit coupling is left out, which can move the gradients at and beside Ir and Sb. In our tests it moved some heavy elements' by next to nothing, and Bi's in Bi₂Se₃ by over half."], "caution": "The crystal's structure or ground state is in some doubt; see the notes after the results.", "values": {"sites": {"Ir": {"isomer_shift_mm_per_s": -1.02, "quadrupole_splitting_mm_per_s": 1.96, "Vzz_1e21_V_per_m2": 12.6, "asymmetry": 0.26, "Vzz_axis": "at 59° to its shortest bond (to Sb)"}}}, "structure": {"cell": {"a": 5.974, "b": 7.286, "c": 5.98, "beta": 116}, "sites": [["Sr", "2a", 0, 0, 0], ["Ir", "4h", 0, 0.2166, 0.5], ["Sb", "4i", 0.3841, 0, 0.702]], "relaxed_in": "r²SCAN", "starting_structure": "a calculated one from the Alexandria database"}, "ground_state": {"method": "r²SCAN", "program": "dft", "energy_above_hull_meV_per_atom": 67, "magnetic_order": "none"}, "notes_on_the_results": {"notes": ["The parameters are for atoms at rest. Velocities are for the γ ray of 73 keV. The splitting has the sign of eQVzz, for the ground level's tabulated quadrupole moment Q of +751 mb (Stone, IAEA, INDC(NDS)-0833, 2021).", "By Löwdin's projections in the DFT code, Ir's d orbitals hold 8.28 electrons, and dxy + dx²−y² − (dxz + dyz)/2 − dz² is −0.18, with z along the axis of Vzz. These counts move charge from anions to cations, so they compare only between sites with like neighbours, and to about 0.03 electron. A positive imbalance makes Vzz more positive, but uneven p orbitals, which aren't counted, often outweigh it.", "The isomer shift is against Ir metal, from the density at the nucleus by a straight line that is fitted to the measured shifts of 7 sites. So few sites make the known error itself unsure, and five of them are complex ions, which we calculated in salts of our own choice.", "The remaining notes are on the crystal's structure and ground state.", "Another structure of this formula, one from OQMD in space group P4/nmm, lies 43 meV per atom below the crystal."]}, "run_times": {"this_property": ["r²SCAN single point with electric field gradients (5 atoms, 3,757 k-points): 4.2 min on 4 vCPUs (Intel Xeon).", "r²SCAN single point with electric field gradients on a coarser k-mesh as a check (5 atoms, 1,960 k-points): 2.4 min on 4 vCPUs (Intel Xeon).", "r²SCAN single point (5 atoms, 768 k-points): 21 s on 4 vCPUs (Intel Xeon).", "Together these used 28 vCPU-minutes."]}}